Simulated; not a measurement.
{"formula": "YTiO3", "space_group": "Pnma", "property": "pair of antisites", "of": {"defect": "Ti and Y on each other's sites", "charge": 0}, "method": {"name": "r²SCAN+U (U = 1.4 eV on Ti) supercell, relaxed in a fixed cell", "program": "dft", "known_error": "It wasn't checked against measurement; in seven tests a larger cell changed it by up to 0.34 eV, and may change it by more where the two atoms aren't neighbours or leave their sites."}, "notes": ["Two nearby atoms of unlike elements, from among Ti and Y, were exchanged in a ferromagnetic supercell of 80 atoms that repeats every 10.7 Å, and all atoms were relaxed in the fixed cell.", "Only the neutral defect was calculated, though in a crystal with a gap a charged one may cost less.", "The remaining notes are on the crystal's structure and ground state.", "r²SCAN+U can choose the wrong magnetic order, or give one to a crystal that really has none.", "A U can give moments to a compound with one d electron that really has none, as it does the metal SrVO₃, and VO₂, whose ions really pair."], "caution": "Some of these results are doubtful; see the notes after them.", "values": {"energy_to_exchange_two_nearby_atoms_eV": 2.02}, "structure": {"cell": {"a": 5.725, "b": 7.613, "c": 5.332}, "sites": [["Y", "4c", 0.0749, 0.25, 0.4769], ["Ti", "4a", 0, 0, 0], ["O", "4c", 0.4553, 0.25, 0.625], ["O", "8d", 0.1894, 0.5585, 0.6903]], "relaxed_in": "r²SCAN+U (U = 1.4 eV on Ti)", "starting_structure": "a measured one from the Crystallography Open Database"}, "ground_state": {"method": "r²SCAN+U", "program": "dft", "energy_above_hull_meV_per_atom": 0, "magnetic_order": "ferromagnetic"}, "notes_on_the_results": {"notes": ["The cheapest pair is Ti–Y (3.20 Å), whose exchange takes 2.02 eV.", "The mean distance to the atoms that were nearest to each site goes from 2.05 to 2.20 Å with Y on Ti's site (6 O) and from 2.28 to 2.07 Å with Ti on Y's site (4 O, which end at 1.97 to 2.17 Å). The distances that shorten by 0.4 Å or more, to under 3.6 Å, are 1 O–Ti from 2.69 to 2.28 Å and 1 O–Ti from 3.68 to 3.25 Å.", "The exchanged atoms' moments: Ti +0.7 μB, against +0.7 on its own site. Each is counted in a sphere whose size follows the atom's shortest bond, so part of a change can come from that. The crystal's gap in r²SCAN+U is 1.20 eV, and the swap leaves no level deep in it, and no free electrons or holes.", "With a U, electrons can settle in several states. Those beside the swap weren't fully searched, and no start moved an electron between atoms, so a lower state may have been missed.", "A learned potential (PET-OMat) gave DFT its first guesses, and found no other low minimum by pushing the atoms around this pair, leaving aside any in which it goes back. Also relaxed: Ti–Y (3.09 Å), 0.05 eV higher; Ti–Y (3.40 Å) from a pushed guess, 0.25 eV higher; Ti–Y (3.40 Å) from its first guess, 0.37 eV higher.", "The remaining notes are on the crystal's structure and ground state.", "Only estimates put some other structures of this formula higher, so one may still be lower. They rest partly on a stored DFT result in the DFT code's r²SCAN+U+rVV10, shifted by a fit to the scale of the DFT code's r²SCAN+U, and partly on a structure that a learned potential relaxed, and DFT didn't."]}, "run_times": {"this_property": ["The learned potential PET-OMat, relaxations of a supercell with an antisite pair (80 atoms, 3 defect positions): 62 s on 16 vCPUs (AMD EPYC).", "r²SCAN+U relaxation in a fixed cell, 5 runs (80 atoms, 8 k-points, spin-polarised): from 2.1 min (5 steps) to 3.0 min (10 steps) on 16 vCPUs (AMD EPYC), summing to 12 min.", "r²SCAN+U single point, 8 runs (80 atoms, spin-polarised): from 65 s (8 k-points) to 1.9 min (16 k-points) on 16 vCPUs (AMD EPYC), summing to 11 min.", "r²SCAN+U single point, 2 runs (20 atoms, spin-polarised): 20 s (32 k-points) and 27 s (64 k-points) on 4 vCPUs (AMD EPYC).", "Together these used 6.5 vCPU-hours.", "Its runs, timed or not, include those on the perfect crystal."]}}